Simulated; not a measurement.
{"material": "Ba(110) on Ga-ended Ti₂GaC(0001) (211 MAX structure)", "family": "metal films on conducting carbides and nitrides", "design": {"metal": "Ba(110)", "substrate": "Ti2GaC(0001):Ga"}, "interface": "Ba(110) on Ga-ended Ti₂GaC(0001) (211 MAX structure)", "metal_structure": "bcc", "model": "A clean film on a clean face, at 0 K. It is strained to a common cell with at least six of its atoms to a layer, and never to a smaller one or a multiple of that, even where the two lattices match, so it usually meets the face at many different sites. The work of adhesion is the work to part them, or twice the metal's surface energy if that is less. The contact angle follows from it by the Young–Dupré equation.", "method": "r²SCAN+rVV10 with PAW at 450 eV, in the DFT code. The learned potential PET-MAD searched for the face's reconstruction and the film's placing, and DFT relaxed the lowest that it found, with the ceramic's lower half held and the film's outer layers rigid. There is no dipole correction. Each material's crystal and surface energy, and an insulator's band edges, were calculated once beforehand, and aren't among this design's timed runs.", "check_against_measurements": {"summary": "The work of adhesion was compared with published wetting, mostly read at second hand (Samsonov 1980, Xiao 1996, Nicholas 1998, Frage 2002, and others). Nearly all is of liquid drops, whose works were divided by 0.78, the median ratio of the liquids' measured tensions to the calculated surface energies. Only six pairs on these crystals were scored, too few for a verdict. Changes between Ag, Cu, Co and Ni on TiN were 0.89 J/m² off, against 1.68 for predicting none. The one change of substrate was 2.7 J/m² off, against a single doubtful angle for Co on ZrN, so the least change is supported only for a change of metal. On TiN and TiC, Ag, Cu, Co and Sn came out 0.5 to 1.2 J/m² too high. Pairs that reacted in the laboratory or were disputed were left out, though some are allowed here, such as Co on TiC. The angle was not scored, and the height is unchecked. Those six are all on the rock salt structure. Two that were found later, Cu on Mo₂C and Ag on Ti₂SnC, were missed by 0.1 and 0.2 J/m². The second was calculated to wet fully, so its value is just twice silver's surface energy. The other structures are unchecked, as are films of Sb, Bi and compounds.", "properties": {"work of adhesion": {"bar": "missed, with an error in a change of 1.30 J/m² where at most 0.45 was allowed, on 4 independent changes where 8 were needed", "least_change_taken_as_resolved": "1.5 J/m²"}}}, "warnings": ["This face's ending names its highest atoms, or an ionic crystal's highest cation, which needn't make up its whole outer plane."], "work_of_adhesion_J_per_m2": 0.8, "work_to_part_J_per_m2": 1.85, "work_to_part_before_sides_relax_J_per_m2": 2.2, "work_to_part_by_PET_MAD_J_per_m2": 1.67, "given_back_as_sides_relax_J_per_m2": {"film": 0.13, "ceramic": 0.21}, "contact_angle_degrees": 0, "metal_surface_energy_J_per_m2": 0.4, "ceramic_surface_energy_mean_of_both_faces_J_per_m2": 2.48, "first_layer_above_highest_ceramic_atom_angstrom": 2.26, "first_layer_to_nearest_ceramic_atom": {"Ba–Ti": {"least_angstrom": 4.51, "mean_angstrom": 4.82, "film_atoms": 6, "film_atoms_near_the_least": 4, "near_means_within_angstrom": 0.35}, "Ba–C": {"least_angstrom": 5.59, "mean_angstrom": 5.94, "film_atoms": 6, "film_atoms_near_the_least": 4, "near_means_within_angstrom": 0.35}, "Ba–Ga": {"least_angstrom": 3.15, "mean_angstrom": 3.25, "film_atoms": 6, "film_atoms_near_the_least": 6, "near_means_within_angstrom": 0.35}}, "in_the_top_angstrom_of_a_cell_of_the_bare_face": "1 Ga", "area_angstrom2": 105.5, "film_principal_strains": [0.0299, -0.0377], "angle_as_laid_between_film_shortest_in_plane_bond_and_face_shortest_repeat_degrees": 12.2, "k_mesh": [3, 2, 1], "crystals": ["Ti₂GaC is indexed in P63/mmc, with a = 3.061 Å, c = 13.313 Å, as DFT relaxed it. It started from the Materials Project's entry mp-12537, which PET-MAD relaxed first."], "structure_relaxed_by_PET_MAD": {"cell_angstrom": [[-1.531, 7.953, 0.0], [-12.245, -5.302, 0.0], [0.0, 0.0, 35.641]], "elements": ["Ti", "Ti", "Ti", "Ti", "Ti", "Ti", "Ti", "Ti", "Ti", "Ti", "Ti", "Ti", "Ti", "C", "C", "C", "C", "C", "C", "C", "C", "C", "C", "C", "C", "C", "Ti", "Ti", "Ti", "Ti", "Ti", "Ti", "Ti", "Ti", "Ti", "Ti", "Ti", "Ti", "Ti", "Ga", "Ga", "Ga", "Ga", "Ga", "Ga", "Ga", "Ga", "Ga", "Ga", "Ga", "Ga", "Ga", "Ti", "Ti", "Ti", "Ti", "Ti", "Ti", "Ti", "Ti", "Ti", "Ti", "Ti", "Ti", "Ti", "C", "C", "C", "C", "C", "C", "C", "C", "C", "C", "C", "C", "C", "Ti", "Ti", "Ti", "Ti", "Ti", "Ti", "Ti", "Ti", "Ti", "Ti", "Ti", "Ti", "Ti", "Ga", "Ga", "Ga", "Ga", "Ga", "Ga", "Ga", "Ga", "Ga", "Ga", "Ga", "Ga", "Ga", "Ba", "Ba", "Ba", "Ba", "Ba", "Ba", "Ba", "Ba", "Ba", "Ba", "Ba", "Ba", "Ba", "Ba", "Ba", "Ba", "Ba", "Ba", "Ba", "Ba", "Ba", "Ba", "Ba", "Ba"], "positions_angstrom": [[-9.184, -1.768, 5.5], [-10.715, 0.883, 5.5], [-6.123, -1.768, 5.5], [-7.654, 0.883, 5.5], [-9.184, 3.534, 5.5], [-4.592, 0.883, 5.5], [-6.123, 3.534, 5.5], [-1.531, 0.883, 5.5], [-3.062, 3.534, 5.5], [-4.592, 6.185, 5.5], [-10.715, -4.419, 5.5], [-12.245, -1.768, 5.5], [-1.531, 6.185, 5.5], [-10.715, -2.652, 6.615], [-12.246, -0.0, 6.615], [-7.654, -2.652, 6.615], [-9.185, -0.0, 6.615], [-10.715, 2.651, 6.615], [-6.124, -0.0, 6.615], [-7.654, 2.651, 6.615], [-3.062, -0.0, 6.615], [-4.593, 2.651, 6.615], [-6.124, 5.302, 6.615], [-0.001, -0.0, 6.615], [-1.532, 2.651, 6.615], [-3.062, 5.302, 6.615], [-10.715, -0.884, 7.781], [-12.246, 1.767, 7.781], [-7.654, -0.884, 7.781], [-9.185, 1.767, 7.781], [-9.185, -3.535, 7.781], [-6.124, 1.767, 7.781], [-7.654, 4.418, 7.781], [-3.062, 1.767, 7.781], [-4.593, 4.418, 7.781], [-4.593, -0.884, 7.781], [-12.246, -3.535, 7.781], [-1.532, 4.418, 7.781], [-3.062, 7.07, 7.781], [-9.184, -1.767, 9.956], [-10.714, 0.884, 9.956], [-6.122, -1.767, 9.956], [-7.653, 0.884, 9.956], [-9.184, 3.535, 9.956], [-4.592, 0.884, 9.956], [-6.122, 3.535, 9.956], [-1.531, 0.884, 9.956], [-3.061, 3.535, 9.956], [-4.592, 6.186, 9.956], [-10.714, -4.418, 9.956], [-12.245, -1.767, 9.956], [-1.531, 6.186, 9.956], [-10.72, -0.889, 12.143], [-12.248, 1.776, 12.146], [-7.641, -0.873, 12.142], [-9.174, 1.786, 12.158], [-9.184, -3.528, 12.16], [-6.132, 1.77, 12.146], [-7.661, 4.413, 12.163], [-3.045, 1.762, 12.132], [-4.597, 4.417, 12.13], [-4.587, -0.894, 12.128], [-12.237, -3.534, 12.158], [-1.519, 4.413, 12.141], [-3.056, 7.053, 12.138], [-10.722, -2.654, 13.305], [-12.25, -0.0, 13.26], [-7.65, -2.637, 13.287], [-9.167, 0.013, 13.25], [-10.71, 2.675, 13.284], [-6.111, 0.005, 13.29], [-7.663, 2.648, 13.314], [-3.052, -0.022, 13.257], [-4.589, 2.648, 13.255], [-6.122, 5.292, 13.282], [-1.534, 7.94, 13.304], [-1.511, 2.647, 13.292], [-3.066, 5.285, 13.285], [-9.184, -1.734, 14.399], [-10.702, 0.9, 14.365], [-6.101, -1.752, 14.425], [-7.64, 0.874, 14.495], [-9.191, 3.582, 14.51], [-4.567, 0.867, 14.379], [-6.123, 3.515, 14.445], [-1.526, 0.851, 14.416], [-3.054, 3.526, 14.395], [-4.613, 6.173, 14.458], [-10.722, -4.431, 14.47], [-12.251, -1.749, 14.501], [-1.554, 6.162, 14.443], [-12.103, 0.522, 16.534], [-10.622, 2.549, 16.747], [-7.704, -1.773, 16.674], [-9.41, 0.079, 16.68], [-9.985, -3.051, 16.743], [-8.043, 2.427, 16.826], [-7.046, 4.845, 16.852], [-5.647, 1.764, 16.614], [-4.468, 4.165, 16.547], [-4.456, -0.647, 16.697], [-12.602, -3.465, 16.672], [-1.811, 4.32, 16.809], [-3.205, 7.166, 16.69], [-13.188, 2.349, 19.052], [-12.851, 6.665, 19.138], [-17.096, 0.191, 19.418], [-16.781, 4.443, 18.6], [-21.462, -1.265, 19.441], [-20.674, 2.881, 19.192], [-12.492, 4.344, 23.127], [-9.87, 1.116, 22.996], [-16.626, 2.666, 22.984], [-13.975, -0.612, 22.958], [-20.607, 0.825, 23.204], [-18.075, -2.393, 22.984], [-13.227, 1.878, 26.6], [-11.952, 6.738, 26.6], [-17.309, 0.11, 26.6], [-16.033, 4.971, 26.6], [-21.39, -1.657, 26.6], [-20.115, 3.203, 26.6], [-12.59, 4.308, 30.141], [-9.783, 1.215, 30.141], [-16.671, 2.54, 30.141], [-13.865, -0.552, 30.141], [-20.753, 0.773, 30.141], [-17.947, -2.32, 30.141]]}, "structure_relaxed_by_DFT": {"cell_angstrom": [[-1.531, 7.953, 0.0], [-12.245, -5.302, 0.0], [0.0, 0.0, 35.641]], "elements": ["Ti", "Ti", "Ti", "Ti", "Ti", "Ti", "Ti", "Ti", "Ti", "Ti", "Ti", "Ti", "Ti", "C", "C", "C", "C", "C", "C", "C", "C", "C", "C", "C", "C", "C", "Ti", "Ti", "Ti", "Ti", "Ti", "Ti", "Ti", "Ti", "Ti", "Ti", "Ti", "Ti", "Ti", "Ga", "Ga", "Ga", "Ga", "Ga", "Ga", "Ga", "Ga", "Ga", "Ga", "Ga", "Ga", "Ga", "Ti", "Ti", "Ti", "Ti", "Ti", "Ti", "Ti", "Ti", "Ti", "Ti", "Ti", "Ti", "Ti", "C", "C", "C", "C", "C", "C", "C", "C", "C", "C", "C", "C", "C", "Ti", "Ti", "Ti", "Ti", "Ti", "Ti", "Ti", "Ti", "Ti", "Ti", "Ti", "Ti", "Ti", "Ga", "Ga", "Ga", "Ga", "Ga", "Ga", "Ga", "Ga", "Ga", "Ga", "Ga", "Ga", "Ga", "Ba", "Ba", "Ba", "Ba", "Ba", "Ba", "Ba", "Ba", "Ba", "Ba", "Ba", "Ba", "Ba", "Ba", "Ba", "Ba", "Ba", "Ba", "Ba", "Ba", "Ba", "Ba", "Ba", "Ba"], "positions_angstrom": [[-9.184, -1.768, 5.5], [-10.715, 0.883, 5.5], [-6.123, -1.768, 5.5], [-7.654, 0.883, 5.5], [-9.184, 3.534, 5.5], [-4.592, 0.883, 5.5], [-6.123, 3.534, 5.5], [-1.531, 0.883, 5.5], [-3.062, 3.534, 5.5], [-4.592, 6.185, 5.5], [-10.715, -4.419, 5.5], [-12.245, -1.768, 5.5], [-1.531, 6.185, 5.5], [-10.715, -2.652, 6.615], [-12.246, -0.0, 6.615], [-7.654, -2.652, 6.615], [-9.185, -0.0, 6.615], [-10.715, 2.651, 6.615], [-6.124, -0.0, 6.615], [-7.654, 2.651, 6.615], [-3.062, -0.0, 6.615], [-4.593, 2.651, 6.615], [-6.124, 5.302, 6.615], [-0.001, -0.0, 6.615], [-1.532, 2.651, 6.615], [-3.062, 5.302, 6.615], [-10.715, -0.884, 7.781], [-12.246, 1.767, 7.781], [-7.654, -0.884, 7.781], [-9.185, 1.767, 7.781], [-9.185, -3.535, 7.781], [-6.124, 1.767, 7.781], [-7.654, 4.418, 7.781], [-3.062, 1.767, 7.781], [-4.593, 4.418, 7.781], [-4.593, -0.884, 7.781], [-12.246, -3.535, 7.781], [-1.532, 4.418, 7.781], [-3.062, 7.07, 7.781], [-9.184, -1.767, 9.956], [-10.714, 0.884, 9.956], [-6.122, -1.767, 9.956], [-7.653, 0.884, 9.956], [-9.184, 3.535, 9.956], [-4.592, 0.884, 9.956], [-6.122, 3.535, 9.956], [-1.531, 0.884, 9.956], [-3.061, 3.535, 9.956], [-4.592, 6.186, 9.956], [-10.714, -4.418, 9.956], [-12.245, -1.767, 9.956], [-1.531, 6.186, 9.956], [-10.717, -0.891, 12.145], [-12.257, 1.773, 12.145], [-7.647, -0.875, 12.154], [-9.173, 1.789, 12.155], [-9.191, -3.525, 12.17], [-6.14, 1.78, 12.151], [-7.672, 4.426, 12.169], [-3.055, 1.764, 12.144], [-4.609, 4.422, 12.132], [-4.596, -0.888, 12.132], [-12.245, -3.537, 12.157], [-1.532, 4.411, 12.135], [-3.065, 7.06, 12.136], [-10.732, -2.657, 13.307], [-12.257, -0.001, 13.248], [-7.665, -2.628, 13.313], [-9.162, 0.013, 13.258], [-10.711, 2.669, 13.284], [-6.112, 0.013, 13.299], [-7.665, 2.666, 13.312], [-3.055, -0.008, 13.264], [-4.6, 2.656, 13.262], [-6.137, 5.31, 13.282], [-1.545, 7.943, 13.307], [-1.522, 2.644, 13.296], [-3.073, 5.285, 13.273], [-9.206, -1.733, 14.429], [-10.698, 0.888, 14.358], [-6.115, -1.737, 14.45], [-7.621, 0.901, 14.46], [-9.198, 3.571, 14.495], [-4.573, 0.867, 14.389], [-6.123, 3.555, 14.442], [-1.524, 0.852, 14.442], [-3.073, 3.525, 14.404], [-4.609, 6.182, 14.431], [-10.729, -4.436, 14.45], [-12.268, -1.747, 14.455], [-1.559, 6.157, 14.424], [-12.086, 0.466, 16.478], [-10.544, 2.456, 16.691], [-7.813, -1.846, 16.72], [-9.18, 0.256, 16.632], [-9.922, -3.224, 16.697], [-7.858, 2.537, 16.723], [-7.038, 4.977, 16.85], [-5.383, 2.021, 16.669], [-4.365, 4.47, 16.521], [-4.32, -0.595, 16.706], [-12.502, -3.437, 16.639], [-1.75, 4.278, 16.726], [-3.178, 7.038, 16.666], [-13.147, 2.333, 18.97], [-12.497, 6.732, 19.027], [-17.053, 0.12, 19.486], [-16.591, 4.422, 18.664], [-21.404, -1.454, 19.467], [-20.41, 2.776, 19.062], [-12.53, 4.269, 23.078], [-9.786, 1.097, 23.031], [-16.639, 2.599, 23.101], [-13.875, -0.601, 22.936], [-20.697, 0.79, 23.181], [-18.008, -2.39, 23.065], [-13.229, 1.87, 26.622], [-11.953, 6.73, 26.622], [-17.31, 0.102, 26.622], [-16.035, 4.962, 26.622], [-21.392, -1.665, 26.622], [-20.116, 3.195, 26.622], [-12.591, 4.3, 30.164], [-9.785, 1.207, 30.164], [-16.673, 2.532, 30.164], [-13.867, -0.561, 30.164], [-20.754, 0.765, 30.164], [-17.948, -2.328, 30.164]]}, "work_of_adhesion_is_capped": "The calculated work to part is larger than the metal's own work of cohesion, so the work of adhesion is the latter. The work to part is the interface's, and a margin of under about 0.1 J/m² doesn't settle which would break first.", "notes_on_the_results": {"warnings": ["The ceramic's top, from which the height is taken, is at its highest Ga, and 0.28 Å above the bare face's. Of the atoms in its outer 1 Å, 7 of 13 Ga have risen by 0.12 to 0.28 Å. The rest have kept their heights within 0.1 Å.", "Relaxed from where they part, the two sides would give 1.97 J/m². The work to part is less, since a side lies lower when it's relaxed as it was first made."]}, "run_times": ["search of a film's placings with PET-MAD (128 atoms): 323 s on 16 vCPUs (AMD EPYC).", "r²SCAN+rVV10 relaxation of a slab, 5 runs (24 to 128 atoms): 63 to 1,469 s each on 16 vCPUs (AMD EPYC, Intel Xeon)."]}